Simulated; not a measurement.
{"formula": "Sr2Au6Ga3", "space_group": "R-3c", "property": "electric field gradients and quadrupole couplings", "method": {"name": "r²SCAN", "program": "dft", "known_error": "These runs use's own PAW data, which differ from the ground state's."}, "notes": ["The gradients are for atoms at rest. Vzz is the tensor's principal value of largest size. A coupling is the size of eQVzz/h, for the isotope's tabulated quadrupole moment Q (Stone, IAEA, INDC(NDS)-0833, 2021).", "Spin–orbit coupling is left out, which can move the gradients at and beside Au. In our tests it moved some heavy elements' by next to nothing, and Bi's in Bi₂Se₃ by over half."], "caution": "Some of these results are doubtful; see the notes after them.", "structure": {"cell": {"a": 8.469, "c": 21.989}, "sites": [["Sr", "12c", 0, 0, 0.0893], ["Au", "36f", 0.0172, 0.3732, 0.3482], ["Ga", "18e", 0.1941, 0, 0.25]], "relaxed_in": "r²SCAN", "starting_structure": "a calculated one from the Materials Project"}, "values": {"sites": {"Sr": {"Vzz_1e21_V_per_m2": 2.37, "asymmetry": 0.0, "isotope": "87Sr", "quadrupole_coupling_size_MHz": 17.4, "highest_NQR_line_MHz": 2.91}, "Au": {"Vzz_1e21_V_per_m2": 21.3, "asymmetry": 0.64, "Vzz_axis": "at 65° to its shortest bond (to Ga)", "isotope": "197Au", "quadrupole_coupling_size_MHz": 281, "highest_NQR_line_MHz": 150}, "Ga": {"Vzz_1e21_V_per_m2": -4.45, "asymmetry": 0.65, "isotope": "69Ga", "quadrupole_coupling_size_MHz": 18.4, "highest_NQR_line_MHz": 9.82}}}, "ground_state": {"method": "r²SCAN", "program": "dft", "energy_above_hull_meV_per_atom": 0, "magnetic_order": "none"}, "notes_on_the_results": {"notes": ["By Löwdin's projections in the DFT code, Au's d orbitals hold 9.66 electrons, and dxy + dx²−y² − (dxz + dyz)/2 − dz² is −0.04, with z along the axis of Vzz. These counts move charge from anions to cations, so they compare only between sites with like neighbours, and to about 0.03 electron. A positive imbalance makes Vzz more positive, but uneven p orbitals, which aren't counted, often outweigh it.", "The gradient at Au is less sure than the known error says. Those of linear gold(I) were 11 to 38% too small, and those of square-planar gold(III) up to 1.9 mm/s off, most of all where the measured one is near zero.", "At Sr and Ga, a coarser mesh of k-points may change the gradient by up to a quarter, or by 0.04 × 10²¹ V/m² where it is small."]}, "run_times": {"this_property": ["r²SCAN single point with electric field gradients (22 atoms, 432 k-points): 1.9 min on 4 vCPUs (Intel Xeon).", "r²SCAN single point with electric field gradients on a coarser k-mesh as a check (22 atoms, 6×6×6 k-mesh): 80 s on 4 vCPUs (Intel Xeon).", "r²SCAN single point (22 atoms, 6×6×6 k-mesh): 29 s on 16 vCPUs (AMD EPYC).", "Together these used 21 vCPU-minutes."]}}